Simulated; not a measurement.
{"formula": "CsRa2Ni2F9", "space_group": "R3m", "property": "relaxed structure and formation energy", "method": {"name": "r²SCAN+U (U = 2.4 eV on Ni)", "program": "dft", "known_error": "On oxides and halides with a U in our tests, it missed measured formation enthalpies by 0.03 eV per atom and volumes by 1% on average."}, "notes": ["DFT took every step of the relaxation. No distortion of lower symmetry was looked for, except any that an order of spins or orbitals brings, so the crystal may be unstable against one.", "The values with spin–orbit coupling rest on a further run, with no atom moved and the spins started along c. All the others leave it out.", "The hull is built from a list of measured and predicted phases of these elements, in the same method. Most of those were relaxed by a learned potential and then loosely by DFT, which in a few left the potential's cell as it was.", "The energies of the metals with a U, and of O₂, F₂ and Cl₂, each have a shift that is fitted to measured formation enthalpies.", "In our tests on fluorides of Cr and Co, the method favoured the metal's higher valence by about 0.2 eV per metal atom, which bears on the energy above the hull.", "A label such as Ra1 counts that element's sites, in the structure's order.", "The formation energy is relative to bcc Cs, bcc Ra, Ni's fitted energy and F₂'s fitted energy.", "Our list of phases has no other structure of this formula, so none was compared.", "Nearly all the compounds of Ra from which the hull is built are copies of like elements' compounds, so a missing competing phase is likelier than usual.", "Radium has no stable isotope, so this crystal is radioactive.", "In our tests on five chlorides and bromides, the gap in r²SCAN with a U was up to 1.5 eV too narrow. We have tested no fluoride, whose gap may be several eV too narrow.", "r²SCAN+U can choose the wrong magnetic order, or give one to a crystal that really has none."], "structure": {"cell": {"a": 5.913, "c": 21.69}, "sites": [["Cs", "3a", 0, 0, 0], ["Ra", "3a", 0, 0, 0.2151], ["Ra", "3a", 0, 0, 0.4209], ["Ni", "3a", 0, 0, 0.6047], ["Ni", "3a", 0, 0, 0.8264], ["F", "9b", 0.1611, 0.8389, 0.5448], ["F", "9b", 0.167, 0.833, 0.317], ["F", "9b", 0.1639, 0.8361, 0.7796]], "relaxed_in": "r²SCAN+U (U = 2.4 eV on Ni)", "before_relaxation": {"source": "a guess, made by putting other elements into another crystal's structure, with its cell estimated from like compounds, by learned potentials and a fit to DFT's volumes", "space_group": "R3m", "cell": {"a": 5.861, "c": 21.368}, "sites": [["Cs", "3a", 0, 0, 0], ["Ra", "3a", 0, 0, 0.2151], ["Ra", "3a", 0, 0, 0.4208], ["Ni", "3a", 0, 0, 0.6057], ["Ni", "3a", 0, 0, 0.8265], ["F", "9b", 0.1595, 0.8405, 0.5443], ["F", "9b", 0.1636, 0.8364, 0.3176], ["F", "9b", 0.1665, 0.8335, 0.7799]]}}, "values": {"formation_energy_eV_per_atom": -3.199, "energy_above_hull_meV_per_atom": 5, "band_gap_eV": 5.2, "gap_is_direct": false, "least_direct_gap_eV": 5.24, "density_g_per_cm3": 6.63, "volume_Å3_per_atom": 15.64, "magnetic_order": "ferrimagnetic", "kind_of_order_is_decided_in_this_method": true, "net_moment_μB_per_formula_unit": 0.0, "formation_energy_with_spin_orbit_eV_per_atom": -3.197, "band_gap_with_spin_orbit_eV": 5.18, "dimensions_of_bonding": 3, "is_polar": true, "nearest_neighbours_Å": {"Ni–F": 1.96, "Ra–F": 2.79, "Cs–F": 2.98}, "neighbours": {"Cs": "12 F (6 at 2.98, 3 at 3.00 and 3 at 3.18 Å) [CsF₁₂ anticuboctahedron]", "Ra1": "12 F (3 at 2.79, 3 at 2.81 and 6 at 2.96 Å) [RaF₁₂ cuboctahedron]", "Ra2": "12 F (3 at 2.83, 6 at 3.01 and 3 at 3.15 Å) [RaF₁₂ anticuboctahedron]", "Ni1 and Ni2": "6 F at 1.96 to 2.10 Å [NiF₆ octahedron, angles 85 to 97°]", "F1": "2 Ni at 2.09 and 2.10 Å (174° apart), 3 Ra (2 at 2.96 and 1 at 3.15 Å) and 1 Cs at 3.18 Å", "F2": "1 Ni at 1.97 Å, 2 Ra at 2.79 and 2.83 Å and 2 Cs at 2.98 Å", "F3": "1 Ni at 1.96 Å, 3 Ra (1 at 2.81 and 2 at 3.01 Å) and 1 Cs at 3.00 Å"}, "shortest_distances_of_other_pairs_Å": {"Ra–Ni": 3.62, "Cs–Ni": 3.67, "Cs–Ra": 3.91}, "lowest_mixture_of_other_formulas": [{"formula": "Ra2NiF6", "space_group": "I4/mmm", "share_of_atoms": 0.643, "formation_energy_eV_per_atom": -3.525, "structure_is_by_analogy": true}, {"formula": "CsNiF3", "space_group": "R-3m", "share_of_atoms": 0.357, "formation_energy_eV_per_atom": -2.626, "structure_is_from": "the Materials Project"}], "energy_above_that_mixture_meV_per_atom": 5}, "notes_on_the_results": {"notes": ["Through its 12 F, Ra1 shares faces with 4 Ra and 6 Ni, and corners with 6 Ra. Through its 12 F, Ra2 shares faces with 4 Ra and 4 Ni, and corners with 6 Ra and 3 Ni. Through its 6 F, Ni1 shares faces with 4 Ra, and corners with 3 Ra and 3 Ni (Ni–F–Ni 174°). Through its 6 F, Ni2 shares faces with 6 Ra, and corners with 3 Ni (Ni–F–Ni 174°). That count leaves out Cs.", "The relaxed crystal is itself among the listed phases, one built by analogy with a form of CsBa₂Ni₂F₉.", "Its opposed Ni moments are equal, as in an antiferromagnet, and it counts as ferrimagnetic only because no symmetry relates their sites.", "Occupations of the d shells' natural orbitals, out of 1 for each spin, with U = 2.4 eV on Ni: Ni1, majority 1.00 × 5 and minority 1.00 × 3, 0.10 × 2; Ni2, majority 1.00 × 5 and minority 1.00 × 3, 0.11 × 2.", "The band gap is indirect, from the zone-boundary point k = (0, 0, 1.5) to the zone-boundary point k = (0.5, 0, 0.5). Both edges of the gap belong to the spin of the negative moments. The least direct gap within one spin lies at the zone-boundary point k = (0.5, 0, 0.5). Here k is in the reciprocal axes of the conventional cell."]}, "run_times": {"relaxation_and_ground_state": ["r²SCAN+U single point, 13 runs: from 23 s (14 atoms, 36 k-points, light settings) to 2.0 min (28 atoms, 18 k-points, spin-polarised, light settings) on 4 vCPUs (Intel Xeon), summing to 14 min.", "r²SCAN+U single point (28 atoms, 98 k-points, spin-polarised): 34 s on 16 vCPUs (AMD EPYC).", "r²SCAN+U relaxation (14 atoms, 50 k-points, spin-polarised, 9 steps): 44 s on 16 vCPUs (AMD EPYC).", "r²SCAN+U single point with band energies, 3 runs (14 atoms, 196 k-points, spin-polarised): from 38 s (bands at 37 k-points) to 45 s (bands at 11 k-points) on 16 vCPUs (Intel Xeon), summing to 2.1 min.", "r²SCAN+U single point with band energies (14 atoms, 36 k-points, bands at 12 k-points, spin-polarised): 42 s on 4 vCPUs (Intel Xeon).", "r²SCAN+U+SOC single point with band energies (14 atoms, 36 k-points, bands at 12 k-points): 59 s on 16 vCPUs (Intel Xeon).", "Together these used 2.2 vCPU-hours."]}}